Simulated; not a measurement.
{"material": "amorphous SiO₂/largely crystalline HfO₂ with an oxide layer of 75% La and 25% Ac", "family": "dipole layers between amorphous silica and largely crystalline hafnia", "design": {"dopant": "Ac", "codopant": "La", "share": 75}, "added_cations_1e14_per_cm2": {"Ac": 1.81, "La": 5.44}, "method": "Learned potentials made this structure. NEP89 quenched the two films, and PET-MAD relaxed them, and then, with every mass set to 25 u, melted the middle of the stack at 5000 K, held it at 3200 K for 4.5 ps, cooled it to 1400 K in 9 ps and then to 100 K, and relaxed it. r²SCAN at 500 eV (PAW, Γ point, dipole correction) then relaxed it for up to 12 steps, towards 0.12 eV/Å. Atoms tagged 0 stayed where the potentials put them, and those tagged 2 moved as one body. The undoped stacks' and crystalline oxides' values were calculated beforehand in the DFT code, with the same PAW files. A threshold shift is the vacuum step of a blank, which is the same stack with a layer of HfO₂, less this stack's.", "check_against_measurements": "This method missed its check: for six elements, differences between mean shifts were 0.32 V off, where 0.25 was allowed and predicting no change gives 0.44. That supports a large change's direction, and not its size. The other quantities are unchecked. No measured shift was compared for Ac.", "limits": "There is no silicon channel, gate metal or fixed charge, and the layer was put at the interface by hand. The potentials have no explicit long-range electrostatics. PET-MAD's energies favour large dipoles more than r²SCAN's do, so it probably exaggerates differences between layers. The slab's free faces can set its gap. The melt's height is fixed by an assumed volume for each oxide, which the added thickness mostly repeats.", "note": "This is one small glass. Its step scatters from glass to glass by 0.6 to 1.2 V, depending on the layer, so only the mean of many is a prediction. A state's shares are as the DFT code divides it among the atoms, and another division would give other shares.", "zero_of_the_shifts": "The blank only adds HfO₂ to HfO₂, which should shift nothing, yet its vacuum step lies 0.26 ± 0.05 V from that of the stack with no layer, for an unknown cause. So the zero of these shifts is unsure by about that much, and those from the blank were mostly more negative than the measured ones.", "threshold_shift_of_all_cells_V": {"mean": -0.598, "standard_error": 0.068, "cells": 128, "mean_from_the_stack_with_no_layer": -0.333}, "r2SCAN": {"vacuum_step_hafnia_less_silica_eV": -0.88, "slab_gap_eV": 3.907, "highest_filled_state_shares": {"O": 0.95, "Si": 0.0, "Hf": 0.05, "Ac": 0.0, "La": 0.0}, "lowest_empty_state_shares": {"O": 0.42, "Si": 0.0, "Hf": 0.5, "Ac": 0.01, "La": 0.06}, "threshold_shift_V": -0.41, "largest_force_left_eV_per_angstrom": 0.511, "dopants": {"Ac": {"effective_coordination_number": 5.22, "oxygen_bond_angstrom": 2.492, "share_of_its_oxygens_on_Si": 0.45, "share_of_its_oxygens_on_Hf": 0.55}, "La": {"effective_coordination_number": 5.31, "oxygen_bond_angstrom": 2.44, "share_of_its_oxygens_on_Si": 0.28, "share_of_its_oxygens_on_Hf": 0.69}}, "Si_O_Si_bridges": 42, "oxygens_on_one_Si": 12, "O_O_bonds": 0}, "structure_from_the_learned_potentials": {"cell_angstrom": [10.5, 10.5, 30.0], "elements": "O O O Si O Si Si Si Si O O O Si O O Si O O Si O Si O O Si O Si O Si O Si O O O O O Si O O Si O Si O O O O O O Si O O O O O O O Si O Si Si Si Si O Si O O O O O Si O O O O Hf O Hf Hf O O O O O O O O O Hf Hf O O O Hf O Hf O O O O Hf O Hf O O O Hf O Hf Hf O O O O Hf Hf Hf O Hf Hf O Hf O O O Hf Hf Hf O O O Hf O Hf O O O O O O O O Hf O O O O Ac O Ac La La O O La La O O O La O O La O O O", "tags": "10100111100101111100001100001000111111010101001000010001111010110101010022122122122221112121112222212211211121221221111211112212122111212111122211111111111111111111", "positions_angstrom": [[2.776, 5.047, 10.554], [8.64, 5.703, 7.763], [2.35, 9.821, 9.363], [5.654, 4.928, 6.953], [6.681, 10.021, 9.063], [5.864, 0.906, 9.336], [0.553, 3.028, 14.066], [2.873, 5.213, 12.197], [1.58, 4.79, 9.484], [6.353, 4.644, 8.4], [8.553, 8.902, 7.645], [1.081, 2.518, 12.566], [1.719, 0.686, 8.744], [9.622, 1.738, 11.158], [9.677, 6.972, 14.204], [9.153, 0.237, 11.534], [4.55, 0.626, 10.157], [9.857, 9.727, 12.59], [2.967, 1.622, 6.175], [2.766, 3.223, 5.864], [8.082, 9.222, 9.142], [2.188, 3.916, 8.233], [7.414, 7.919, 10.029], [0.508, 2.511, 11.017], [8.873, 7.211, 5.616], [7.969, 4.474, 8.61], [9.904, 9.843, 5.604], [2.728, 4.519, 6.818], [1.425, 5.593, 12.769], [0.227, 0.651, 6.145], [0.451, 7.987, 6.985], [4.494, 1.259, 5.682], [8.164, 5.821, 12.611], [9.148, 9.934, 10.108], [8.285, 4.593, 10.173], [2.933, 8.288, 9.608], [1.495, 1.558, 10.127], [5.838, 8.121, 12.22], [8.563, 2.838, 6.222], [6.754, 1.924, 10.276], [8.208, 5.837, 6.192], [7.196, 3.492, 12.253], [2.876, 1.287, 7.769], [3.393, 9.051, 12.82], [8.455, 3.114, 7.836], [5.592, 3.574, 6.088], [3.548, 3.886, 12.842], [9.53, 8.482, 6.431], [0.432, 0.506, 7.76], [6.58, 5.996, 6.145], [1.726, 0.815, 5.483], [2.004, 7.772, 10.788], [4.114, 5.325, 7.079], [0.811, 6.047, 8.772], [7.326, 1.817, 5.807], [5.944, 7.469, 10.653], [4.808, 7.901, 14.722], [6.734, 1.946, 11.897], [4.439, 7.891, 13.157], [1.43, 6.865, 7.52], [7.389, 4.918, 11.483], [1.761, 5.754, 6.368], [9.004, 5.497, 14.017], [0.444, 3.918, 10.277], [8.563, 4.352, 5.536], [6.14, 5.864, 10.989], [5.712, 1.647, 7.92], [4.569, 7.967, 9.942], [5.797, 2.002, 6.349], [7.711, 0.59, 12.259], [2.737, 7.598, 8.15], [9.898, 2.016, 5.841], [8.254, 3.088, 22.704], [9.728, 10.087, 24.088], [6.478, 7.02, 17.012], [9.73, 3.088, 24.088], [1.891, 8.337, 22.985], [7.118, 8.424, 20.961], [0.524, 4.836, 24.456], [3.004, 6.587, 22.701], [4.763, 9.852, 16.89], [5.725, 6.589, 22.507], [8.583, 1.339, 24.517], [3.332, 4.838, 24.515], [8.252, 6.591, 22.705], [3.835, 0.059, 19.58], [6.387, 3.305, 19.668], [3.89, 1.018, 17.718], [0.523, 8.338, 24.459], [5.147, 2.177, 18.639], [5.724, 10.088, 22.508], [5.6, 9.762, 20.324], [2.224, 8.882, 17.981], [7.017, 8.958, 17.03], [0.477, 3.087, 22.5], [5.772, 1.337, 24.464], [3.006, 3.088, 22.7], [8.583, 8.34, 24.517], [4.478, 3.086, 24.091], [1.72, 1.352, 20.761], [7.141, 1.339, 22.992], [3.33, 1.338, 24.514], [5.12, 5.149, 19.18], [6.924, 9.97, 18.805], [7.143, 4.838, 22.991], [7.058, 1.432, 20.568], [6.264, 6.578, 20.348], [1.815, 10.023, 19.72], [0.475, 10.086, 22.502], [6.99, 4.755, 20.934], [0.475, 6.588, 22.502], [8.584, 4.84, 24.516], [3.483, 8.289, 16.345], [7.139, 8.339, 22.994], [1.893, 4.836, 22.985], [1.578, 3.783, 18.614], [0.852, 3.095, 20.363], [5.459, 5.319, 17.131], [7.988, 6.634, 19.395], [4.475, 10.087, 24.092], [1.764, 8.356, 20.775], [8.072, 5.191, 15.292], [1.743, 4.822, 20.934], [3.797, 3.138, 14.721], [1.892, 1.338, 22.985], [9.728, 6.588, 24.088], [1.863, 8.568, 15.272], [5.772, 4.837, 24.461], [3.702, 6.409, 17.078], [4.476, 6.586, 24.091], [5.727, 3.087, 22.507], [1.27, 2.859, 16.936], [8.912, 8.398, 17.203], [7.163, 4.016, 17.939], [3.33, 8.338, 24.513], [4.806, 7.977, 19.898], [0.523, 1.338, 24.456], [3.391, 1.302, 14.479], [1.746, 3.695, 14.973], [9.554, 2.493, 19.767], [8.678, 0.777, 19.325], [3.003, 10.088, 22.701], [8.252, 10.089, 22.704], [5.771, 8.338, 24.466], [0.292, 6.63, 18.927], [0.17, 9.834, 16.527], [5.405, 4.042, 15.609], [3.382, 0.824, 12.138], [2.531, 6.363, 19.38], [1.207, 7.843, 12.884], [5.46, 1.699, 12.797], [9.797, 4.05, 13.826], [9.055, 5.96, 17.497], [9.736, 7.702, 20.563], [9.962, 3.798, 16.845], [10.219, 9.96, 19.44], [8.778, 1.009, 17.4], [8.178, 2.827, 15.956], [1.711, 0.986, 17.788], [0.063, 1.81, 15.058], [7.89, 8.57, 13.497], [3.324, 2.742, 16.742], [3.838, 6.476, 12.655], [7.507, 9.706, 15.276]]}, "structure_after_r2SCAN": {"cell_angstrom": [10.5, 10.5, 30.0], "elements": "O O O Si O Si Si Si Si O O O Si O O Si O O Si O Si O O Si O Si O Si O Si O O O O O Si O O Si O Si O O O O O O Si O O O O O O O Si O Si Si Si Si O Si O O O O O Si O O O O Hf O Hf Hf O O O O O O O O O Hf Hf O O O Hf O Hf O O O O Hf O Hf O O O Hf O Hf Hf O O O O Hf Hf Hf O Hf Hf O Hf O O O Hf Hf Hf O O O Hf O Hf O O O O O O O O Hf O O O O Ac O Ac La La O O La La O O O La O O La O O O", "tags": "10100111100101111100001100001000111111010101001000010001111010110101010022122122122221112121112222212211211121221221111211112212122111212111122211111111111111111111", "positions_angstrom": [[2.831, 5.086, 10.489], [8.64, 5.703, 7.763], [2.36, 9.831, 9.35], [5.654, 4.928, 6.953], [6.681, 10.021, 9.063], [5.878, 0.921, 9.343], [0.564, 3.221, 13.904], [2.925, 5.346, 12.116], [1.603, 4.815, 9.47], [6.353, 4.644, 8.4], [8.553, 8.902, 7.645], [1.143, 2.605, 12.475], [1.719, 0.686, 8.744], [9.654, 1.761, 11.104], [9.851, 7.077, 14.064], [9.148, 0.286, 11.538], [4.561, 0.65, 10.177], [9.856, 9.833, 12.633], [2.967, 1.622, 6.175], [2.766, 3.223, 5.864], [8.082, 9.222, 9.142], [2.188, 3.916, 8.233], [7.434, 7.885, 9.922], [0.526, 2.543, 10.954], [8.873, 7.211, 5.616], [7.969, 4.474, 8.61], [9.904, 9.843, 5.604], [2.728, 4.519, 6.818], [1.481, 5.706, 12.688], [0.227, 0.651, 6.145], [0.451, 7.987, 6.985], [4.494, 1.259, 5.682], [8.273, 5.994, 12.397], [9.123, 9.938, 10.136], [8.324, 4.594, 10.147], [2.969, 8.306, 9.59], [1.531, 1.582, 10.105], [5.953, 8.186, 12.149], [8.563, 2.838, 6.222], [6.75, 1.977, 10.262], [8.208, 5.837, 6.192], [7.254, 3.596, 12.236], [2.876, 1.287, 7.769], [3.497, 9.226, 12.605], [8.455, 3.114, 7.836], [5.592, 3.574, 6.088], [3.609, 4.01, 12.751], [9.53, 8.482, 6.431], [0.432, 0.506, 7.76], [6.58, 5.996, 6.145], [1.726, 0.815, 5.483], [2.022, 7.749, 10.726], [4.114, 5.325, 7.079], [0.811, 6.047, 8.772], [7.326, 1.817, 5.807], [5.99, 7.496, 10.608], [4.829, 8.133, 14.584], [6.776, 2.051, 11.885], [4.509, 8.052, 13.011], [1.43, 6.865, 7.52], [7.428, 5.004, 11.426], [1.761, 5.754, 6.368], [9.082, 5.684, 13.795], [0.456, 3.954, 10.244], [8.563, 4.352, 5.536], [6.139, 5.884, 10.935], [5.712, 1.647, 7.92], [4.603, 7.988, 9.906], [5.797, 2.002, 6.349], [7.728, 0.702, 12.246], [2.737, 7.598, 8.15], [9.898, 2.016, 5.841], [8.258, 3.634, 22.358], [9.732, 10.633, 23.743], [6.321, 7.381, 16.86], [9.734, 3.633, 23.743], [1.894, 8.883, 22.64], [7.123, 8.957, 20.634], [0.528, 5.381, 24.11], [3.008, 7.133, 22.355], [4.777, 10.128, 16.758], [5.729, 7.135, 22.161], [8.587, 1.885, 24.171], [3.335, 5.383, 24.169], [8.256, 7.136, 22.359], [3.901, 0.628, 19.224], [6.363, 3.812, 19.388], [3.97, 1.55, 17.23], [0.527, 8.884, 24.114], [5.436, 2.569, 18.044], [5.728, 10.634, 22.162], [5.638, 10.334, 19.976], [2.242, 9.376, 17.705], [6.8, 9.368, 16.777], [0.481, 3.633, 22.155], [5.776, 1.883, 24.118], [3.01, 3.634, 22.355], [8.587, 8.886, 24.172], [4.482, 3.632, 23.745], [1.721, 1.916, 20.42], [7.145, 1.885, 22.647], [3.334, 1.884, 24.168], [5.042, 5.517, 18.979], [7.035, 10.421, 18.489], [7.146, 5.384, 22.645], [6.984, 1.88, 20.275], [6.294, 7.127, 19.985], [1.908, 10.594, 19.383], [0.478, 10.632, 22.156], [7.066, 5.3, 20.568], [0.479, 7.134, 22.156], [8.588, 5.386, 24.17], [3.47, 8.671, 16.135], [7.143, 8.885, 22.648], [1.897, 5.382, 22.64], [1.409, 4.403, 18.34], [0.784, 3.629, 20.065], [5.326, 5.69, 16.942], [8.0, 7.261, 19.014], [4.478, 10.633, 23.746], [1.792, 8.923, 20.447], [8.028, 5.533, 14.998], [1.713, 5.35, 20.619], [3.913, 3.532, 14.712], [1.896, 1.884, 22.639], [9.732, 7.134, 23.743], [1.898, 8.991, 15.007], [5.776, 5.383, 24.115], [3.579, 6.79, 16.86], [4.479, 7.132, 23.745], [5.731, 3.633, 22.161], [1.246, 3.359, 16.724], [8.729, 8.725, 16.288], [7.171, 4.572, 17.71], [3.334, 8.883, 24.167], [4.853, 8.51, 19.528], [0.527, 1.884, 24.111], [3.902, 1.616, 15.097], [1.78, 3.909, 14.743], [9.482, 3.002, 19.498], [8.68, 1.261, 19.019], [3.006, 10.634, 22.356], [8.256, 10.634, 22.359], [5.775, 8.883, 24.12], [0.256, 7.257, 18.526], [0.187, 10.254, 16.313], [5.529, 4.43, 15.38], [3.463, 1.055, 12.151], [2.487, 6.89, 19.096], [1.246, 7.984, 12.806], [5.51, 1.867, 12.817], [9.797, 4.204, 13.619], [9.036, 6.414, 17.136], [9.754, 8.262, 20.227], [9.93, 4.222, 16.495], [10.244, 10.466, 19.052], [8.81, 1.487, 17.121], [8.007, 3.243, 15.751], [1.802, 1.523, 17.514], [0.12, 2.028, 14.915], [7.896, 8.742, 13.759], [3.344, 3.586, 16.698], [3.889, 6.613, 12.582], [7.001, 10.235, 15.034]]}, "run_times": ["melt and quench of 2 cells with the learned potential PET-MAD, 64 runs (164 atoms): 1,995 to 6,386 s each on 4 vCPUs (AMD EPYC, Intel Xeon).", "r²SCAN relaxation, 128 runs (164 atoms): 280 to 3,078 s each on 16 vCPUs (AMD EPYC, Intel Xeon).", "HSE06 single point, 4 runs (164 atoms): 790 to 1,304 s each on 16 vCPUs (AMD EPYC, Intel Xeon)."]}